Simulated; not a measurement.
{"formula": "NpOF3", "space_group": "C2/m", "property": "band gap", "method": {"name": "HSE06, without phonons or spin–orbit coupling", "program": "dft", "known_error": "We have no test on such magnets, and in our tests on four magnetic dioxides of actinides HSE06 missed the measured gap by 0.3 eV on average."}, "notes": ["The least direct gap is taken within one spin.", "Spin–orbit coupling, which is left out, splits a partly filled f shell, and may change this gap markedly.", "Coordinates of k are in the reciprocal axes of the conventional cell.", "The remaining notes are on the crystal's structure and ground state.", "A partly filled 5f shell has several states in r²SCAN, and a calculation can end in one that is up to 0.1 eV per atom above the lowest, with another gap and another ranking of the magnetic orders.", "The ground state's moments on neptunium are the spins alone, without the orbital moments that spin–orbit coupling brings. The real moments on neptunium, and their order, may be quite different, or they may vanish.", "r²SCAN puts the filled 5f levels of neptunium too high and the empty ones too low, so the real gap may be much wider than r²SCAN's, as it was by 1.5 to 2 eV in our tests of three dioxides.", "r²SCAN+rVV10 can choose the wrong magnetic order, or give one to a crystal that really has none."], "caution": "The crystal's structure or ground state is in some doubt; see the notes after the results.", "structure": {"cell": {"a": 8.67, "b": 7.241, "c": 6.33, "beta": 131.69}, "sites": [["Np", "4i", 0.2377, 0, 0.0719], ["O", "4i", 0.0413, 0, 0.231], ["F", "4i", 0.4488, 0, 0.64], ["F", "8j", 0.2322, 0.3, 0.1751]], "relaxed_in": "r²SCAN+rVV10", "starting_structure": "a calculated one from the Alexandria database"}, "values": {"band_gap_eV": 3.66, "gap_type": "indirect, but nearly direct", "valence_top_at": "Γ", "conduction_bottom_at": "zone-boundary point k = (0, 0, 0.5)", "least_direct_gap_eV": 3.68, "least_direct_gap_at": "zone-boundary point k = (0, 0, 0.5)", "band_gap_with_spin_orbit_eV": null}, "ground_state": {"method": "r²SCAN+rVV10", "program": "dft", "energy_above_hull_meV_per_atom": 107, "band_gap_eV": 1.44, "band_gap_with_spin_orbit_eV": 1.3, "magnetic_order": "ferromagnetic", "kind_of_order_is_decided_in_this_method": false}, "notes_on_the_results": {"notes": ["Both edges belong to the majority spin.", "HSE06 with spin–orbit coupling isn't set up here for magnets. The change that the coupling makes in r²SCAN+rVV10 would leave a gap of 3.51 eV, but what it does to this partly filled shell there needn't hold in HSE06.", "The remaining notes are on the crystal's structure and ground state.", "The crystal's strongest bonds, judged by their lengths, formed layers before its relaxation, and now form a three-dimensional network.", "The magnetic order is undecided, since the lowest states are too close to rank with confidence.", "The gap depends on the order: in r²SCAN+rVV10 and on the same k-points, another state, with opposed spins and no net moment, has a gap that is 0.32 eV wider."]}, "run_times": {"this_property": ["HSE06 single point with band energies, 2 runs (10 atoms, 60 k-points, bands at 6 k-points, spin-polarised): 92 s to 2.1 min each on 16 vCPUs.", "PBEsol+U single point, 2 runs (10 atoms, 16 k-points, spin-polarised): 13 to 17 s each on 4 vCPUs (Intel Xeon).", "PBEsol+U search for the lowest filling of the orbitals (10 atoms, 16 k-points, spin-polarised, light settings): 35 s on 4 vCPUs (Intel Xeon).", "Together these used 62 vCPU-minutes."]}}